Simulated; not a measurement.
{"material": "amorphous Al₆₀Ca₂₆Ba₈Si₆ oxide", "family": "silicate glasses and oxynitrides", "design": {"base": "Al", "second": "Si", "second_percent": 6, "third": "Ca", "third_percent": 26, "fourth": "Ba", "fourth_percent": 8, "nitrogen": 0}, "nominal_atomic_percent": {"Al": 25.42, "Ba": 3.39, "Ca": 11.02, "O": 57.63, "Si": 2.54}, "method": "One cell of this glass, which learned potentials quenched from the melt and DFT then relaxed. One cell's values scatter about the glass's. Springs kept the hot anions from pairing. So fast a quench leaves more disorder than a real glass has, and the composition may really crystallise or unmix. VASP then calculated the cells in r²SCAN+rVV10 at one k-point, without spin. A cell counts as relaxed if no force is over 0.15 eV/Å. A learned potential proposes how the ions follow a strain or a field, and directions in which it slides are pinned. That can leave one cell's modulus a fifth too high. The moduli are Voigt's averages, an upper bound. Neighbours are counted within 1.32 times the cation's usual distance to its three nearest anions, and their means are over the cations. The mean bond length averages each kind of bond's median. The formation energy is from the elements' crystals and molecules, whose runs had their own cutoff and k-meshes, with no correction. The electrons' responses are plain r²SCAN's. The spectrum is of independent electrons on a finer mesh, with the empty bands raised by HSE06's shift. Tauc's line is fitted where α is 30,000 to 200,000 per cm, and no gap is given where it ends well below the cells' lowest transitions. The index is at 633 nm, from ε∞ in a finite field, with that spectrum's dispersion.", "check_against_measurements": {"summary": "Against measurements on dense films and bulk glasses of oxides and oxynitrides, this method's mean error, and its root-mean-square error in a change, were: density 1% low and 5% (45 cases); Young's modulus 18% low and 21% (29 cases); index 1% high and 3% (34 cases); dielectric constant κ 3% low and 37% (76 cases); Tauc gap 13% low and 23% (31 cases, and 1 with no value). Over amorphous materials of all sorts, they were 1% high and 2% for 50 bond lengths, and 1% high and 13% for 53 coordination numbers. No formation energy or thermal conductivity was compared.", "properties": {"density": {"bar": "met", "least_change_taken_as_resolved": "12%"}, "Young's modulus": {"bar": "missed, with an error in a change of 21% (23% among films), against a bar of 11% and 64% for predicting no change", "least_change_taken_as_resolved": "26%"}, "refractive index": {"bar": "missed, with an error in a change of 4.1% among films, against a bar of 3.5% and 19% for predicting no change", "least_change_taken_as_resolved": "7%"}, "dielectric constant κ": {"bar": "missed, with an error in a change of 37% (45% among films), against a bar of 15% and 90% for predicting no change", "least_change_taken_as_resolved": "45%"}, "Tauc gap": {"bar": "missed, with an error in a change of 23%, against a bar of 9% and 39% for predicting no change", "least_change_taken_as_resolved": "26%"}, "mean bond length": {"bar": "missed, with an error in a change of 2.7% among films, against a bar of 2% and 22% for predicting no change", "least_change_taken_as_resolved": "4%"}, "mean coordination number": {"bar": "missed, with an error in a change of 13% (15% among films), against a bar of 10% and 69% for predicting no change", "least_change_taken_as_resolved": "17%"}}}, "atoms_in_the_cell": {"Al": 26, "Ba": 4, "Ca": 11, "O": 58, "Si": 2}, "density_g_per_cm3": 3.279, "youngs_modulus_gpa": 74.043, "mean_coordination": 5.07, "mean_bond_length_angstrom": 2.115, "formation_energy_ev_per_atom": -3.237, "static_dielectric_constant": 9.644, "refractive_index": 1.69, "tauc_gap_ev": 5.327, "bulk_modulus_gpa": 65.407, "shear_modulus_gpa": 28.232, "electronic_dielectric_constant": 2.803, "hse06_gap_between_levels_at_gamma_ev": 4.202, "failures": [], "structure_from_the_learned_potential": {"cubic_cell_side_angstrom": 11.074, "positions_angstrom": {"Al": [[6.731, 0.362, 3.885], [10.868, 3.041, 9.057], [1.778, 5.853, 6.332], [7.001, 5.054, 1.858], [6.158, 1.496, 9.973], [0.852, 0.43, 10.427], [5.45, 2.2, 1.669], [2.449, 2.231, 1.285], [1.064, 5.409, 10.886], [10.811, 6.928, 8.423], [7.403, 9.027, 5.784], [3.634, 5.979, 8.441], [9.068, 0.643, 9.389], [3.722, 1.653, 4.159], [1.989, 8.864, 7.48], [1.397, 10.903, 4.941], [2.67, 3.464, 5.883], [5.104, 8.651, 8.049], [9.594, 9.083, 8.007], [10.998, 0.511, 2.285], [8.359, 6.455, 4.194], [3.271, 10.976, 9.337], [9.893, 5.59, 2.432], [8.02, 2.796, 7.701], [7.984, 0.268, 1.203], [1.836, 1.273, 7.478]], "Ba": [[10.099, 8.479, 0.462], [11.026, 8.111, 4.712], [5.236, 5.724, 5.36], [7.083, 5.991, 9.291]], "Ca": [[5.192, 1.132, 7.005], [2.003, 4.592, 3.083], [10.209, 4.246, 6.244], [3.177, 3.314, 9.659], [9.6, 0.491, 5.753], [7.821, 3.344, 4.005], [4.243, 5.534, 0.447], [10.225, 3.023, 0.905], [4.261, 9.764, 5.163], [2.84, 10.154, 1.76], [6.586, 8.263, 2.273]], "O": [[3.853, 1.717, 2.289], [1.484, 10.992, 8.832], [6.431, 6.217, 0.748], [8.972, 9.564, 6.434], [0.316, 5.424, 1.58], [5.086, 9.518, 1.233], [6.855, 9.72, 4.238], [7.754, 7.335, 5.514], [0.914, 2.019, 2.163], [5.19, 11.044, 9.885], [8.054, 9.644, 1.255], [5.243, 0.886, 4.703], [3.641, 3.456, 4.386], [6.49, 2.279, 8.44], [6.958, 5.799, 3.459], [9.609, 5.14, 4.188], [9.501, 10.076, 9.414], [1.08, 2.808, 7.922], [2.541, 5.772, 9.958], [2.777, 0.14, 3.94], [9.42, 1.095, 1.802], [5.26, 2.473, 11.05], [0.674, 0.712, 6.251], [5.59, 8.507, 9.757], [4.431, 7.951, 4.013], [0.534, 10.629, 0.875], [0.108, 6.057, 6.946], [2.233, 6.573, 4.725], [0.487, 3.841, 10.4], [9.254, 7.216, 2.813], [0.264, 8.613, 7.893], [6.578, 0.878, 2.152], [8.029, 1.273, 4.523], [6.048, 9.525, 6.836], [1.947, 9.445, 5.802], [10.526, 1.505, 10.022], [2.42, 7.13, 7.518], [3.592, 9.649, 7.943], [3.474, 1.388, 8.411], [4.791, 4.925, 9.306], [2.703, 3.892, 0.922], [1.219, 4.267, 5.367], [7.77, 0.989, 10.59], [8.703, 4.533, 1.67], [4.997, 6.975, 7.638], [3.256, 9.672, 10.58], [7.864, 3.693, 6.221], [2.378, 1.221, 10.913], [3.018, 1.746, 6.049], [9.334, 3.719, 8.52], [0.003, 10.737, 3.835], [3.146, 4.777, 7.011], [11.061, 6.548, 10.086], [1.962, 8.465, 2.921], [8.841, 1.226, 7.765], [6.15, 3.614, 2.355], [9.111, 7.463, 8.445], [3.369, 6.222, 2.395]], "Si": [[3.014, 7.367, 3.458], [4.897, 9.595, 10.735]]}}, "structure_relaxed_by_dft": {"cubic_cell_side_angstrom": 11.065, "positions_angstrom": {"Al": [[6.733, 0.368, 3.882], [10.867, 3.05, 9.045], [1.768, 5.84, 6.325], [7.0, 5.053, 1.849], [6.148, 1.491, 9.961], [0.832, 0.418, 10.414], [5.44, 2.2, 1.664], [2.456, 2.224, 1.278], [1.065, 5.416, 10.879], [10.794, 6.922, 8.414], [7.403, 9.027, 5.789], [3.626, 5.979, 8.433], [9.06, 0.653, 9.377], [3.725, 1.65, 4.16], [1.993, 8.853, 7.471], [1.401, 10.893, 4.936], [2.658, 3.445, 5.89], [5.104, 8.645, 8.046], [9.594, 9.09, 8.001], [10.984, 0.508, 2.279], [8.349, 6.446, 4.201], [3.266, 10.975, 9.349], [9.897, 5.59, 2.434], [8.005, 2.797, 7.682], [7.978, 0.281, 1.197], [1.836, 1.258, 7.479]], "Ba": [[10.066, 8.465, 0.46], [11.002, 8.123, 4.712], [5.211, 5.707, 5.336], [7.072, 5.981, 9.258]], "Ca": [[5.185, 1.108, 7.008], [2.019, 4.577, 3.08], [10.204, 4.233, 6.225], [3.19, 3.316, 9.651], [9.602, 0.508, 5.738], [7.815, 3.344, 3.99], [4.25, 5.537, 0.455], [10.223, 3.03, 0.902], [4.258, 9.759, 5.162], [2.833, 10.142, 1.77], [6.593, 8.263, 2.283]], "O": [[3.852, 1.715, 2.291], [1.483, 10.982, 8.826], [6.443, 6.222, 0.736], [8.973, 9.571, 6.426], [0.33, 5.414, 1.581], [5.072, 9.5, 1.253], [6.857, 9.717, 4.241], [7.747, 7.335, 5.516], [0.922, 2.006, 2.16], [5.184, 11.03, 9.891], [8.045, 9.646, 1.266], [5.249, 0.89, 4.704], [3.642, 3.451, 4.393], [6.477, 2.274, 8.427], [6.953, 5.794, 3.453], [9.602, 5.135, 4.185], [9.517, 10.08, 9.415], [1.087, 2.803, 7.912], [2.55, 5.792, 9.968], [2.78, 0.139, 3.933], [9.415, 1.109, 1.789], [5.242, 2.462, 11.036], [0.675, 0.703, 6.248], [5.588, 8.494, 9.755], [4.421, 7.943, 4.03], [0.521, 10.614, 0.87], [0.099, 6.041, 6.942], [2.217, 6.561, 4.723], [0.496, 3.845, 10.39], [9.248, 7.212, 2.818], [0.265, 8.605, 7.877], [6.574, 0.884, 2.149], [8.036, 1.281, 4.508], [6.053, 9.528, 6.844], [1.958, 9.438, 5.796], [10.517, 1.515, 10.004], [2.41, 7.117, 7.514], [3.591, 9.639, 7.943], [3.476, 1.387, 8.41], [4.785, 4.919, 9.298], [2.711, 3.886, 0.92], [1.214, 4.253, 5.355], [7.762, 0.991, 10.577], [8.705, 4.531, 1.671], [4.991, 6.968, 7.626], [3.251, 9.659, 10.578], [7.837, 3.7, 6.204], [2.368, 1.208, 10.9], [3.018, 1.726, 6.045], [9.328, 3.716, 8.501], [0.002, 10.731, 3.831], [3.132, 4.764, 7.013], [11.048, 6.547, 10.079], [1.949, 8.456, 2.919], [8.824, 1.227, 7.749], [6.145, 3.615, 2.34], [9.1, 7.472, 8.435], [3.372, 6.21, 2.405]], "Si": [[3.003, 7.359, 3.466], [4.896, 9.578, 10.741]]}}, "run_times": ["melt and quench on the learned potential PET-MAD-S 1.6 (with VASP's single points, to correct its pressure), 6 runs (97 to 102 atoms): 6,918 to 9,320 s each on 4 vCPUs (AMD EPYC).", "r²SCAN+rVV10 relaxation in VASP, 6 runs (97 to 102 atoms): 295 to 727 s each on 16 vCPUs (AMD EPYC, Intel Xeon).", "r²SCAN response to a field in VASP, 4 runs (97 to 102 atoms): 1,169 to 1,685 s each on 16 vCPUs (AMD EPYC, Intel Xeon).", "r²SCAN+rVV10 force constants in VASP, 4 runs (97 to 102 atoms): 790 to 899 s each on 16 vCPUs (AMD EPYC).", "r²SCAN+rVV10 elastic constants in VASP, 6 runs (97 to 102 atoms): 704 to 1,203 s each on 16 vCPUs (AMD EPYC, Intel Xeon).", "HSE06 levels in VASP, 4 runs (97 to 102 atoms): 192 to 406 s each on 16 vCPUs (AMD EPYC, Intel Xeon).", "r²SCAN optical spectrum in VASP, 4 runs (97 to 102 atoms): 482 to 872 s each on 16 vCPUs (AMD EPYC, Intel Xeon)."]}